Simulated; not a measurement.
{"formula": "Ba2ScCmO6", "space_group": "Fm-3m", "property": "magnetic ground state among collinear orders", "method": {"name": "r²SCAN", "program": "dft", "known_error": "On compounds of Ce, Yb and the actinides in our tests, it told rightly whether a magnet has a net moment or is an antiferromagnet in 29 of 41, and gave moments to 30 of 43 that have no magnetic order."}, "notes": ["The moments are spins alone, and a site's is that within a sphere whose radius is about 0.4 of its atom's shortest bond.", "The values with spin–orbit coupling rest on a further run, with no atom moved and the spins started along c. All the others leave it out.", "The polarisation is averaged over about 0.1 eV.", "Nearly all the compounds of Cm from which the hull is built are copies of like elements' compounds, so a missing competing phase is likelier than usual.", "A partly filled 5f shell has several states in r²SCAN, and a calculation can end in one that is up to 0.1 eV per atom above the lowest, with another gap and another ranking of the magnetic orders.", "The moments on curium are the spins alone, without the orbital moment, which opposes the spin and is usually as large or larger. The real moments on curium, and their order, may be quite different, or they may vanish.", "r²SCAN can choose the wrong magnetic order in a metal."], "caution": "Some of these results are doubtful; see the notes after them.", "structure": {"cell": {"a": 8.479}, "sites": [["Ba", "8c", 0.25, 0.25, 0.25], ["Sc", "4a", 0, 0, 0], ["Cm", "4b", 0.5, 0.5, 0.5], ["O", "24e", 0.2473, 0, 0]], "relaxed_in": "r²SCAN", "starting_structure": "a guess, made by putting other elements into another crystal's structure, with its cell estimated from like compounds, by learned potentials and a fit to DFT's volumes"}, "values": {"magnetic_order": "ferromagnetic", "kind_of_order_is_decided_in_this_method": true, "net_moment_μB_per_formula_unit": 5.0, "magnetisation_T": 0.38, "site_moments_μB": {"Cm": 4.99, "O": [-0.1, -0.13]}, "spin_polarisation_at_fermi_level_percent": 100, "whole_band_gap_of_the_insulating_spin_eV": 3.21, "with_spin_orbit": {"sizes_of_spin_moments_μB": {"Cm": 4.72}, "net_spin_moment_μB_per_formula_unit": 4.84}, "without_it_on_the_same_k_points": {"sizes_of_spin_moments_μB": {"Cm": 4.99}, "net_spin_moment_μB_per_formula_unit": 5.0}, "list_of_orders_from_another_structure_or_filling": [{"order": "parallel spins", "energy_meV_per_magnetic_atom": 0}, {"order": "spins opposed in all of the Cm–Cm pairs at 5.98 Å", "energy_meV_per_magnetic_atom": 13.4}, {"order": "spins opposed in half of the Cm–Cm pairs at 5.98 Å", "energy_meV_per_magnetic_atom": 26}]}, "ground_state": {"method": "r²SCAN", "program": "dft", "energy_above_hull_meV_per_atom": 12}, "notes_on_the_results": {"notes": ["By their coarse meshes of k-points, the list's energies can be several meV off.", "The runs in the list of orders had another structure, spin state or filling of the orbitals than the ground state, so their energies don't measure the coupling of its spins.", "This is the lowest state found from 11 collinear starts. The list's distances and energies, per Cm, are from rougher runs with fewer k-points, on one structure close to the final one. With the two compared states relaxed and with the full k-points, the best other state (spins opposed in half of the pairs at 5.98 Å) lies 5.3 meV per Cm higher.", "Parallel spins gain 28 meV per Cm on leaving the crystal's symmetry, under which the electrons share a degenerate level's orbitals equally. That comes from filling some of those orbitals rather than others, together with the distortion, and mostly from the filling if the atoms hardly move.", "Spin–orbit coupling, which the search of orders leaves out, splits an f shell's levels by itself, so the real crystal may gain nothing by distorting.", "A distortion to a lower symmetry strains the crystal by up to 1.1% and shifts atoms by up to 0.04 Å, which is averaged out in the structure that is given. Before that averaging, Cm has 6 O (2 at 2.08 and 4 at 2.17 Å).", "It is a half-metal, with its gap in the minority spin. r²SCAN puts the filled 5f levels of curium too high and the empty ones too low, which can close a gap, and then makes its magnetic order and spin polarisation unreliable. Such salts are usually insulators, so the real crystal may well have a gap."]}}